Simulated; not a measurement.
{"formula": "Sr4Bi2O", "space_group": "I4mm", "property": "Seebeck coefficient against doping and temperature", "of": {"carriers": "holes"}, "method": {"name": "Boltzmann equation at a constant relaxation time, on HSE06's bands with spin–orbit coupling, as our own script fitted them to its levels and r²SCAN's", "program": "The DFT code and BoltzTraP2 26.3.1", "known_error": "In our tests on 16 doped crystals with gaps under 1 eV in r²SCAN, it missed 66 measured coefficients by 20 μV/K in the median, and nine in ten by under 70. Our checks add no k-points between the lines that a note describes, so a value can occasionally be off by several times what they show, above all where many bands cross near an edge, as in a supercell."}, "notes": ["Each mass is that of one parabolic band with as many holes and the same conductivity or Seebeck coefficient. Those are of the holes alone, and count the undoped crystal's own among them.", "The values without an axis are for grains of all orientations side by side.", "While one sign of carrier conducts, the coefficient depends on how the relaxation time changes with energy, and not on its length. The second set of values has scattering in proportion to the density of states, which in doped crystals missed measurements by more, nearly always falling short, and sometimes had the wrong sign.", "Doping only moves the Fermi level in the static crystal's bands, which is crude at 10²¹ per cm³. Phonon drag and polarons are left out, and whether the crystal can be so doped or so heated isn't calculated.", "The remaining notes are on the crystal's structure and ground state.", "Without spin–orbit coupling, the gap in r²SCAN+rVV10 of a compound of Pb, Bi or Po can be far wider than the real one, as it is in PbTe and Bi₂Te₃.", "With spin–orbit coupling a gap in r²SCAN+rVV10 is usually too narrow, so it needn't be nearer the real one than the gap without."], "caution": "Some of these results are doubtful; see the notes after them.", "structure": {"cell": {"a": 4.995, "c": 17.521}, "sites": [["Sr", "2a", 0, 0, 0], ["Sr", "2a", 0, 0, 0.3353], ["Sr", "4b", 0, 0.5, 0.1631], ["Bi", "2a", 0, 0, 0.5253], ["Bi", "2a", 0, 0, 0.8028], ["O", "2a", 0, 0, 0.1549]], "relaxed_in": "r²SCAN+rVV10", "starting_structure": "a calculated one from the Materials Project"}, "values": {"net_doping_per_cm3": [1e+18, 1e+19, 1e+20, 1e+21], "seebeck_coefficient_microvolt_per_K": {"300 K": [356, 184, 78, null], "600 K": [485, 295, 134, null], "900 K": [530, 356, 176, 45]}, "seebeck_coefficient_with_scattering_by_density_of_states_microvolt_per_K": {"300 K": [275, 104, 38, null], "600 K": [390, 203, 73, null], "900 K": [430, 269, 108, -14]}, "seebeck_coefficient_by_axis_microvolt_per_K": {"a": {"300 K": [352, 179, 77, null], "600 K": [480, 290, 132, null], "900 K": [525, 352, 174, 49]}, "c": {"300 K": [404, 231, 89, null], "600 K": [527, 333, 151, null], "900 K": [559, 382, 191, 27]}}, "conductivity_over_relaxation_time_1e18_per_ohm_m_s": {"300 K": [0.1, 0.92, 7.5, null], "600 K": [0.082, 0.79, 7.0, null], "900 K": [0.073, 0.7, 6.4, 36]}, "conductivity_over_relaxation_time_by_axis_1e18_per_ohm_m_s": {"a": {"300 K": [0.14, 1.3, 9.7, null], "600 K": [0.11, 1.1, 9.1, null], "900 K": [0.096, 0.92, 8.2, 46]}, "c": {"300 K": [0.022, 0.23, 3.0, null], "600 K": [0.026, 0.27, 2.9, null], "900 K": [0.028, 0.27, 2.7, 17]}}, "undoped_seebeck_coefficient_microvolt_per_K": {"600 K": -55, "900 K": -35}, "undoped_seebeck_coefficient_with_scattering_by_density_of_states_microvolt_per_K": {"600 K": -252, "900 K": -186}, "undoped_seebeck_coefficient_by_axis_microvolt_per_K": {"a": {"600 K": -56, "900 K": -42}, "c": {"600 K": -46, "900 K": 16}}, "undoped_conductivity_over_relaxation_time_1e18_per_ohm_m_s": {"600 K": 0.00054, "900 K": 0.018}, "undoped_conductivity_over_relaxation_time_by_axis_1e18_per_ohm_m_s": {"a": {"600 K": 0.00072, "900 K": 0.023}, "c": {"600 K": 0.00017, "900 K": 0.0063}}, "undoped_carriers_of_each_sign_per_cm3": {"600 K": 3000000000000000.0, "900 K": 1.1e+17}, "fermi_level_below_the_valence_band_top_eV": {"300 K": [-0.04, 0.03, 0.16, null], "600 K": [-0.15, -0.02, 0.14, null], "900 K": [-0.29, -0.11, 0.11, 0.49]}, "conductivity_mass_in_electron_masses": {"300 K": [0.28, 0.31, 0.38, null], "600 K": [0.34, 0.35, 0.4, null], "900 K": [0.4, 0.4, 0.44, 0.77]}, "seebeck_mass_in_electron_masses": {"300 K": [0.34, 0.39, 0.59, null], "600 K": [0.47, 0.49, 0.56, null], "900 K": [0.52, 0.53, 0.56, 0.51]}, "highest_power_factor_over_relaxation_time_1e10_W_per_m_K2_s": {"300 K": 4.7, "600 K": 13, "900 K": 20}, "doping_at_that_power_factor_per_cm3": {"300 K": 8e+19, "600 K": 1e+20, "900 K": 1e+20}, "seebeck_coefficient_at_that_power_factor_microvolt_per_K": {"300 K": 90, "600 K": 137, "900 K": 154}, "with_a_coefficient_of_at_least_100_microvolt_per_K": {"highest_power_factor_over_relaxation_time_1e10_W_per_m_K2_s": {"300 K": 4.6}, "doping_at_that_power_factor_per_cm3": {"300 K": 6e+19}, "seebeck_coefficient_at_that_power_factor_microvolt_per_K": {"300 K": 101}}, "gap_of_these_bands_eV": 0.88}, "ground_state": {"method": "r²SCAN+rVV10", "program": "dft", "energy_above_hull_meV_per_atom": 0, "magnetic_order": "none"}, "notes_on_the_results": {"notes": ["The bands are r²SCAN's, corrected by a fit to HSE06's own levels at 64 k-points. Near the edges the fit misses a point that is left out of it by about 13 meV, on average.", "The bands have a gap of 0.88 eV, against a gap of 0.76 eV in r²SCAN with spin–orbit coupling. HSE06 was made self-consistent on a thin k-mesh, which can widen a narrow gap by about 0.05 eV.", "Within 0.3 eV of their top, the valence bands have maxima at Γ (one valley) and at Γ (one valley, 0.09 eV lower).", "The sums count the calculated bands' states within 1.2 eV of the band edges, with BoltzTraP2's limit on the Fermi function's argument (fd._FD_XMAX) set to 60. For the second set, our script finds the mean squared velocity at each energy in bins of 0.005 meV, on up to eight randomly shifted k-meshes.", "BoltzTraP2 interpolated the bands from 194 k-points that symmetry leaves distinct, and misses further points near the edges by about 1 meV. The crystal's lattice planes lie up to 8.8 Å apart, so each k-point near a band edge was put on a line of 12 across the zone, at right angles to those planes. As a check, the sums were repeated with lines of half as many, and with a Fourier series that is smoother from one line to the next, each time with other random shifts. That changes the given tables of Seebeck coefficients and conductivities by 4% or less, with a coefficient's size taken as at least 86 μV/K and at most 500.", "The undoped crystal's own electrons and holes change the coefficient by 10 μV/K or more up to 10¹⁸ per cm³ at 900 K, and the second set's often at heavier doping and lower temperature too. Those values hang on the gap, and on giving electrons and holes the same relaxation time.", "The undoped values hang on the gap, and the coefficient above all on the assumption that electrons and holes have the same relaxation time. At 600 K they hold only for a perfect crystal, since a real one's defects can outnumber so few carriers. At 300 K so few carriers cross the gap that they aren't given.", "A null Seebeck coefficient at one doping is where the Fermi level would lie over 0.5 eV beyond the gap, which wasn't calculated.", "The highest power factor is sought among the dopings of 10¹⁷ to 10²¹ per cm³ that give the coefficient the carriers' own sign, and leave the Fermi level within 0.5 eV of the gap. At 300 K its coefficient is under 100 μV/K in size, so the carriers' own conduction of heat would leave a poor thermoelectric."]}, "run_times": {"this_property": ["r²SCAN single point, 2 runs (7 atoms): 8 s (75 k-points) and 10 s (243 k-points) on 4 vCPUs.", "r²SCAN single point with band energies, 4 runs (7 atoms, 75 k-points): from 7 s (bands at 4 k-points) to 18 s (bands at 50 k-points) on 4 vCPUs, summing to 46 s.", "r²SCAN+SOC single point with band energies, 3 runs (7 atoms, 75 k-points): from 13 s (bands at 30 k-points) to 18 s (bands at 47 k-points) on 16 vCPUs (AMD EPYC), summing to 46 s.", "r²SCAN+SOC single point with band energies, 4 runs (7 atoms, 75 k-points): from 18 s to 20 s (both of those: bands at 6 k-points) on 4 vCPUs (AMD EPYC), summing to 75 s.", "Gaussian-process model of a hybrid's correction to the bands, 4 runs: 2 to 3 s each on 4 vCPUs (AMD EPYC), summing to 9 s.", "HSE06+SOC single point with band energies, 3 runs (7 atoms, 25 k-points, light settings): from 1.7 min (bands at 18 k-points) to 1.8 min (bands at 22 k-points) on 16 vCPUs (AMD EPYC), summing to 5.3 min.", "r²SCAN+SOC single point with band energies (7 atoms, 75 k-points, bands at 99 k-points): 69 s on 16 vCPUs (Intel Xeon).", "BoltzTraP2, band interpolation and Boltzmann transport, 3 runs (7 atoms, 16 bands): from 14 s (194 irreducible k-points) to 28 s (159 irreducible k-points) on 4 vCPUs (AMD EPYC), summing to 70 s.", "BoltzTraP2, band interpolation and search for valleys (7 atoms, 16 bands, 101 irreducible k-points): 7 s on 4 vCPUs (AMD EPYC).", "Together these used 2.2 vCPU-hours."]}}